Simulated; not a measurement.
{"formula": "CsBr", "space_group": "Pm-3m", "property": "the gap and the moments in a hybrid functional", "method": {"name": "a hybrid functional, starting from the crystal as relaxed in r²SCAN+rVV10", "program": "dft", "settings": {"hybrid": "r2SCANh"}, "run_in": "r²SCANh", "as_run": ["The DFT code calculated the crystal as relaxed in r²SCAN+rVV10, with no atom moved, in r²SCANh, which has 10% exact exchange at every range, with the rest of exchange and correlation from r²SCAN."], "in_general": "Bands and any moments are made self-consistent in the hybrid from the ground state's magnetic order, with atoms held and without spin–orbit coupling. The less a crystal screens, the more exact exchange it needs. In our tests against 125 nonmagnetic solids' measured gaps, HSE06 was mostly nearer where PBE0 gave under 5 eV, which averaged 0.5 too wide. PBE0 was nearer above. Beyond 6.5 eV both fell short. The DFT code gives the levels and the moments, and our own scripts find the band edges among them."}, "notes": ["The DFT code calculated the crystal as relaxed in r²SCAN+rVV10, with no atom moved, in r²SCANh, which has 10% exact exchange at every range, with the rest of exchange and correlation from r²SCAN."], "structure": {"cell": {"a": 4.261}, "sites": [["Cs", "1a", 0, 0, 0], ["Br", "1b", 0.5, 0.5, 0.5]], "relaxed_in": "r²SCAN+rVV10", "starting_structure": "a measured one from the Crystallography Open Database"}, "values": {"band_gap_by_r²SCANh_in_eV": 5.99}, "notes_on_the_results": {"notes": ["Band gap (r²SCANh): 5.99 eV, direct, at Γ. r²SCAN+rVV10's own gap is 5.29 eV, and direct."]}, "run_times": {"this_calculation": ["r²SCANh single point with band energies (2 atoms, 54 k-points, bands at 3 k-points): 5 s on 16 vCPUs (Intel Xeon)."]}}